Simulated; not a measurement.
{"formula": "Tl2CoF4", "space_group": "C2/m", "property": "band gap", "method": {"name": "HSE06, without phonons or spin–orbit coupling, but for the values that name the coupling", "program": "dft", "known_error": "In our tests on 44 magnetic insulators of 3d metals, HSE06 missed the measured gap, mostly an edge of absorption, by 0.7 eV on average, and was usually too wide."}, "notes": ["Whether the gap is direct is judged in the zone of the magnetic cell, which is twice as large as the crystal's primitive cell and folds its bands.", "Excitations within a partly filled d shell can absorb light far below this gap.", "That is with the moments along c, and is only an estimate, since a magnet's band edges may be other states in the two methods.", "The remaining notes are on the crystal's structure and ground state.", "r²SCAN+U can choose the wrong magnetic order, or give one to a crystal that really has none.", "With a U, an order of the d orbitals can distort a crystal far more than it really does."], "values": {"band_gap_eV": 3.92, "gap_type": "indirect", "least_direct_gap_eV": 3.95, "band_gap_with_spin_orbit_eV": 3.73, "sizes_of_the_largest_moments_within_atomic_spheres_μB": {"Co": 2.63}}, "structure": {"cell": {"a": 5.831, "b": 5.805, "c": 7.331, "beta": 108.98}, "sites": [["Tl", "4i", 0.3555, 0, 0.7005], ["Co", "2a", 0, 0, 0], ["F", "4e", 0.25, 0.25, 0], ["F", "4i", 0.1051, 0, 0.2907]], "relaxed_in": "r²SCAN+U (U = 2.3 eV on Co)", "starting_structure": "a calculated one from the Materials Project"}, "ground_state": {"method": "r²SCAN+U", "program": "dft", "energy_above_hull_meV_per_atom": 0, "band_gap_eV": 3.21, "band_gap_with_spin_orbit_eV": 3.03, "magnetic_order": "antiferromagnetic"}, "notes_on_the_results": {"notes": ["The gap with spin–orbit coupling is HSE06's, less the 0.19 eV that the coupling takes from the gap in r²SCAN+U on this structure.", "The remaining notes are on the crystal's structure and ground state.", "The crystal's relaxation began in space group I4/mmm with 7 atoms in the primitive cell, and didn't keep that symmetry."]}, "run_times": {"this_property": ["HSE06 single point with band energies (14 atoms, 24 k-points, bands at 6 k-points, spin-polarised): 34 s on 16 vCPUs (AMD EPYC)."]}}